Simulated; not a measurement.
{"formula": "Y3NiN", "space_group": "Cmcm", "property": "Bader charges", "method": {"name": "r²SCAN, with Bader's analysis of the density", "program": "our DFT code", "known_error": "In our tests on over 100 crystals, our DFT code's and VASP's mean charges of an element differed by 0.01 e in the median, and by about 0.3 e at most, in perchlorates, where our DFT code's match a calculation with all the electrons."}, "notes": ["Sites are numbered by element in the order of the structure's list, and are given only where an element's atoms differ by 0.05 e or more.", "A Bader charge is not an oxidation state: in a salt it's usually smaller, and in an alloy it also counts how the atoms share the space.", "Our own script averages the atoms' charges, and gives any maximum of the density on a bond between two like atoms of a non-metal or metalloid to those atoms.", "Electrons between the atoms, as in an electride, count as an atom's unless the density has a maximum there."], "caution": "The crystal's structure or ground state is in some doubt; see the notes after the results.", "structure": {"cell": {"a": 3.546, "b": 12.175, "c": 9.284}, "sites": [["Y", "4c", 0, 0.0695, 0.25], ["Y", "8f", 0, 0.3712, 0.0651], ["Ni", "4c", 0, 0.745, 0.25], ["N", "4a", 0, 0, 0]], "relaxed_in": "r²SCAN", "starting_structure": "a calculated one from the Alexandria database"}, "values": {"mean_charges_e": {"Y": 1.41, "Ni": -2.2, "N": -2.02}, "charges_of_unlike_sites_e": {"Y1": 1.27, "Y2": 1.47}, "mean_basin_volumes_Å3": {"Y": 17.7, "Ni": 30.4, "N": 16.5}}, "ground_state": {"method": "r²SCAN", "program": "our DFT code", "energy_above_hull_meV_per_atom": 108, "magnetic_order": "none", "kind_of_order_is_decided_in_this_method": false}, "notes_on_the_results": {"notes": ["The remaining notes are on the crystal's structure and ground state.", "A rougher run with a net moment of 1 μB held in the primitive cell lay 5.5 meV per atom lower, so a state with moments probably lies lower."]}, "run_times": {"this_property": ["Our DFT code, r²SCAN single point with Bader charges (10 atoms, 432 k-points): 45 s on 4 vCPUs (Intel Xeon)."]}}